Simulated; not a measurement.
{"formula": "CuGa2AsTe2", "space_group": "I-4m2", "property": "piezoelectric response", "method": {"name": "r²SCAN+rVV10, from the Berry phases and stresses of strained cells, the Born charges and the vibrations at Γ, at 0 K, with the response to a field in r²SCAN", "program": "dft", "known_error": "In our tests of r²SCAN on three crystals like wurtzite, d₃₃ was 2 to 20% from the measured one, and a soft crystal's coefficients, or those whose electrons' and atoms' parts largely cancel, can be much further off."}, "notes": ["The coefficients are the independent ones of one domain, in Voigt's notation, with x along a and y in the plane of a and b. e is for a held strain, and d for a free crystal.", "The remaining notes are on the crystal's structure and ground state.", "The ground state's two gaps alone don't show whether spin–orbit coupling has inverted the bands.", "r²SCAN+rVV10 puts Cu's and Ag's filled d levels too high, so such a compound's gap is typically 0.6 to 1.1 eV too narrow, and can close.", "With spin–orbit coupling a gap in r²SCAN+rVV10 is usually too narrow, unless the bands are inverted, so it needn't be nearer the real one than the gap without."], "caution": "Some of these results are doubtful; see the notes after them.", "structure": {"cell": {"a": 4.14, "c": 17.763}, "sites": [["Cu", "2a", 0, 0, 0], ["Ga", "4e", 0, 0, 0.3266], ["As", "2c", 0, 0.5, 0.25], ["Te", "4f", 0, 0.5, 0.582]], "relaxed_in": "r²SCAN+rVV10", "starting_structure": "a calculated one, made by putting other elements into a structure from the Materials Project or the Crystallography Open Database and relaxing it with the learned potential PET-OMat"}, "values": {"largest_longitudinal_e_C_per_m2": 0.16, "largest_longitudinal_d_pC_per_N": 1.9, "largest_shear_d_pC_per_N": 3.3, "size_of_hydrostatic_d_pC_per_N": 0.0, "largest_longitudinal_g_mV_m_per_N": 15.1, "largest_thickness_coupling_k2_percent": 0.2, "largest_shear_thickness_coupling_k2_percent": 0.4, "largest_clamped_film_e31f_C_per_m2": 0.14, "largest_harvesting_figure_GPa": 0.2, "e_C_per_m2": {"e15": -0.14, "e31": -0.14}, "d_pC_per_N": {"d15": -3.3, "d31": -1.6}, "elastic_constants_GPa": {"C11": 113, "C12": 27.2, "C13": 48.4, "C33": 92.8, "C44": 42.5, "C66": 22.0}}, "ground_state": {"method": "r²SCAN+rVV10", "program": "dft", "energy_above_hull_meV_per_atom": 17, "magnetic_order": "none"}, "notes_on_the_results": {"notes": ["The longitudinal e is largest in size along (x, y, z) = (0.82, 0.00, 0.58), at −0.16 C/m². Of that, −0.76 comes from the electrons with the atoms held, and +0.60 from the atoms' shifts.", "A plate's most nearly longitudinal thickness vibration has a coupling k² of up to 0.2%, with the plate's normal along (x, y, z) = (0.82, 0.00, 0.58). Along it, the static permittivity with the cell held is 14.2, and the stiffness against stretching is 120 GPa. A shear thickness vibration's k² is up to 0.4%, with the normal along a. Its motion is along (x, y, z) = (0.00, 0.00, 1.00), with an e of 0.14 C/m² in size and a stiffness at zero field of 42.5 GPa. The static permittivity along that normal is 14.2.", "In a film that its substrate holds in the plane, the transverse coefficient e₃₁,f, which is the charge on its faces for a stretch in the plane, is up to 0.14 C/m² in size, with the film's normal along the lattice's [110]. With that normal, e₃₁,f is −0.14 C/m² for a stretch along (x, y, z) = (0.50, −0.50, 0.71), against +0.14 for one across that. Of the −0.14, −0.69 comes from the electrons with the atoms held, and +0.55 from the atoms' shifts. The harvesting figure e₃₁,f²/ε is up to 0.2 GPa, with the normal along the lattice's [110], where the film's relative permittivity is 14.2.", "In size, the largest longitudinal d is 1.9 pC/N, along (x, y, z) = (0.82, 0.00, 0.58). The largest voltage coefficient g of a plate with electrodes on its faces, which is d over the free crystal's permittivity, both along its normal, is 15.1 mV m/N, along (x, y, z) = (0.82, 0.00, 0.58). The largest shear coefficient of any cut is 3.3 pC/N in size, with the field along a, and the shear in a plane that contains the field. The crystal isn't polar, so an equal pressure on all sides gives no polarisation.", "The electrons' and the atoms' parts largely cancel, so e and the figures that follow from it are rough.", "Spin–orbit coupling may invert the bands, and these values, which leave it out, could then be far off."]}, "run_times": {"this_property": ["r²SCAN+rVV10 finite-difference Γ-point phonons with their ground state (6 atoms, 243 k-points): 95 s on 16 vCPUs (AMD EPYC).", "r²SCAN DFPT permittivity and Born charges with their ground state (6 atoms, 243 k-points, 1,176-point non-uniform k-mesh for the field's response in a reduced basis): 2.6 min on 16 vCPUs (AMD EPYC).", "r²SCAN+rVV10 single point with Berry-phase polarisation, 5 runs (6 atoms, 11×11×11 k-mesh): 34 to 75 s each on 16 vCPUs (AMD EPYC), summing to 4.6 min.", "Together these used 2.3 vCPU-hours."]}}